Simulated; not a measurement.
{"title": "Selective deposition: binding and first reactions of HfCl₄ [hafnium tetrachloride] on bare Ru(10-10)", "notation": "A star marks what is bound to the surface.", "series": [{"series": "Selective deposition: HfCl₄ [hafnium tetrachloride] on each surface", "what_changes": "the surface"}, {"series": "Selective deposition: each precursor on bare Ru(10-10)", "what_changes": "the precursor"}], "method": {"slab": "The slab was cut from the bulk crystal, with 8 atomic layers. The lowest 4 are held at the bulk's places. For this record DFT relaxed all but the 32 held atoms of the slab's 64 (Ru₆₄), in a periodic cell of 10.79 by 10.07 Å at 122° (0.92 nm²) that is 25 Å high.", "dft": "Plane-wave PAW DFT, with a cutoff of 510 eV (around which the plane waves fade out), a 3×3 mesh of k-points centred on Γ, Gaussian smearing of 0.2 eV and a dipole correction. Each gas is one molecule in a box, at the same cutoff. Structures were converged on r²SCAN+rVV10's own forces, to 0.03 eV/Å unless a doubt says otherwise, by our optimiser, in which a learned potential only chooses the next point. Each energy is then a single point with a search for lower electronic states, magnetic ones included. That search keeps the slab's magnetic order. The values in optB88-vdW, rev-vdW-DF2 and RPBE are such single points on r²SCAN+rVV10's structures, and not those methods' own minima or saddles. RPBE has no dispersion term, so can put a state that dispersion binds, as it does a large adsorbed molecule, far too high.", "search_for_poses": "Poses of the whole molecule were proposed by the learned potential PET-MAD-S 1.6.0 and another learned potential, from 208 starts and by brief heating. DFT relaxed 6 of the lowest. The bound state is the lowest that stayed whole, of those and of the reactions' own starts, and a lower one may exist.", "search_for_reactions": "The sorts of reaction were chosen by rule, from the molecule's groups and the face's sites. Each was searched with the potential PET-MAD (PET-MAD-S 1.6, learned from r²SCAN without spin), with D3(BJ) added, from many docked starts at a few sites of each kind and from the lowest poses, by climbing from half-made bonds and by driving them. DFT followed the likeliest paths of the likeliest sorts, going by their tops and by how firmly their products are held. A product is its own path's, and a lower one may lie at another site. A saddle has a negative curvature in DFT, and was followed down on both sides. No barrier was searched for between the gas, the bound state and a path's own start. A lower path, or another reaction altogether, may exist.", "warnings": "The optimiser's points go through the program's interface for dynamics, which can warn of a trajectory's energy whenever the search jumps to an unrelated structure. A real change of electronic state at a given structure shows against its single point, and is then listed as a doubt.", "states": "All of these are r²SCAN+rVV10's, unless a key names another method. An atom's number is its place in the cell, and a bonded neighbour is any atom within about 1.3 times the sum of the covalent radii, which at a saddle can be a mere contact. Energies count from the surface before the step, with any arriving gas far away. An imaginary wavenumber is from DFT's curvature along a direction that the optimiser's model gave, so its size is a lower limit. Atoms' moments are Hirshfeld's. Where a molecule has no bound empty level, its LUMO is a state of its box. A d band's centre is taken from 10 eV below the Fermi level to 5 eV above. The dipole is the whole cell's, and is positive where its positive end is on top. Lists of vibrations hold the other atoms still, and so can give a smaller imaginary one. Positions are those of the molecule and the atoms that hold it, with the vacuum along +z."}, "known_errors": ["This method's transition states missed our check against measurements: r²SCAN+rVV10 put 18 of 19, mostly of small molecules on silicon and metals, lower against the gas than experiments do, and was off by 0.38 eV on average (76% of their mean size, or 3.7 decades in a rate at 250 °C), and rev-vdW-DF2 by 0.30 eV (59%). A second check judged r²SCAN+rVV10's mean errors by pass marks that we fixed beforehand. Its measurements are mostly of small molecules, and its desorptions mostly of weakly bound ones, near 200 K. The 55 free-energy barriers to desorption from metals were 22% off, mostly too high, which passes, but is no better than guessing one value for all (rev-vdW-DF2 was 30% off, mostly too low, and misses). Without Au and Ag r²SCAN+rVV10's error is 32%, which would miss. The 31 on bare oxides and graphite were 18% off, which passes (rev-vdW-DF2 was 29% off, and misses). The 20 prefactors of desorption were 1.5 decades off, mostly too high, which only just passes, but is no better than guessing one value for all. The 16 free-energy barriers to a first reaction on metals were 26% off, mostly too low, which misses (rev-vdW-DF2 was 26% off, mostly too low, and misses). The 14 free-energy barriers to a layer's decomposition on metals were 51% off, mostly too high, which misses, and is no better than guessing one value for all (rev-vdW-DF2 was 50% off, and misses). The worst was four times too high, in a perfect layer that left its fragments no free site, and 3 more layers gave no value. The 10 chances that a precursor reacts at a collision were 4.2 decades off, too high in 8, which misses, and is no better than guessing one value for all (rev-vdW-DF2 was 4.0 decades off, too high in 8, and misses). About half of those references are our estimates from the dose that saturates a face, whereas the calculation is for its best site. The 12 chances that H₂ or CH₄ reacts at a collision with a metal were 1.6 decades off, too high in 12, which passes (rev-vdW-DF2 was 1.0 decades off, too high in 10, and passes). The 43 full layers' densities were 27% off, which misses. On metals the outcome was right for 42 of 43 molecules that react on heating, and 18 of 27 that leave whole, which misses. Another 5 of its slowest cases hadn't ended. No rate was checked for a precursor of Mo, Ru or Hf, on a native oxide, or for any precursor on a layer.", "In r²SCAN+rVV10, 39 bound states moved by 0.02 eV on average (1% of the binding), and by 0.2 eV at most. The tops of 34 fastest reactions moved by 0.11 eV (11% of the barrier): four were lower by 0.1 to 0.5 eV, and three were higher, the worst by 0.8 and 1.2 eV. Once a slower reaction's top fell by 0.5 eV, which made it the fastest. Both searches share their potentials and their rules for sites, so they can miss the same path.", "Outside the rates, energies are electronic ones, extrapolated to no smearing, with no zero-point, thermal or entropy terms and no spin–orbit coupling. They hold for this slab and coverage, and the slab's size wasn't varied for this case.", "The face is one ideal slab, without steps, defects or impurities other than any that its description names, and it carries one such molecule in each cell.", "These are calculated steps on ideal slabs, and no forecast of whether or where a film grows, even where the methods agree. A rule that we built on such steps called 22 of 50 published cases of selective deposition rightly (44%), where always saying “no selectivity” gets 25."], "doubts": ["Some of these results are doubtful; see the notes after them."], "binding": {"value": {"quantity": "adsorption energy, which is negative where it binds. With its sign turned it's the barrier to desorption, if none lies in the way of adsorption", "eV": {"r²SCAN+rVV10": -4.35, "optB88-vdW": -3.86, "rev-vdW-DF2": -3.94, "RPBE": -2.03}, "agreement": "The slab's 3 methods with dispersion agree on the sign, and span 0.49 eV, or 11% of r²SCAN+rVV10's value. RPBE, without dispersion, has the same sign as r²SCAN+rVV10."}, "relaxed_poses_above_the_lowest_in_r²SCAN+rVV10_eV": "0.00, 0.00, 0.00, 0.00, 0.23, 0.23. These are the relaxations' own energies, before any search for a lower magnetic state.", "held_by": "5 bonds between its Hf and the face's Ru and 4 bonds between its Cl and the face's Ru", "shortest_distances_Å": {"its Hf to the face's Ru": 2.56, "its Cl to the face's Ru": 2.43}, "its_most_stretched_bond": "Hf–Cl, by 9%", "states": {"the surface alone": {"bonded_neighbours_Å": {"Ru49": "10 Ru at 2.61 to 2.70", "Ru62": "8 Ru at 2.60 to 2.70"}, "bader_charges_e": {"Ru49": -0.03, "Ru62": -0.05}, "moments_muB": {"cell": 0.0, "Ru49": 0.0, "Ru62": -0.77}, "work_function_eV": 4.86, "d_band_centres_from_the_fermi_level_eV": {"Ru49": -1.85, "Ru62": -1.68}, "cell's_moment_by_method_muB": {"r²SCAN+rVV10": 0.0, "rev-vdW-DF2": 0.0, "optB88-vdW": 0.0, "RPBE": 0.0}, "dipole_e_Å": 0.01}, "the free molecule": {"bonded_neighbours_Å": {"Hf65": "Cl69 2.30, Cl66 2.30, Cl68 2.30, Cl67 2.30", "Cl69": "Hf65 2.30"}, "bader_charges_e": {"Hf65": 2.39, "Cl69": -0.6}, "homo_lumo_gap_eV": {"r²SCAN+rVV10": 5.88}}, "the bound molecule": {"bonded_neighbours_Å": {"Ru49": "Hf65 2.56, 10 Ru at 2.57 to 2.71", "Ru62": "Cl69 2.43, 8 Ru at 2.60 to 2.75, Hf65 3.08", "Hf65": "Cl68 2.51, Cl67 2.51, Cl69 2.51, Cl66 2.51, Ru49 2.56, Ru57 3.08, Ru64 3.08, Ru62 3.08, Ru63 3.08", "Cl69": "Ru62 2.43, Hf65 2.51"}, "bader_charges_e": {"Ru49": -0.27, "Ru62": 0.05, "Hf65": 2.05, "Cl69": -0.6, "sum over the atoms from the gas": -0.34}, "moments_muB": {"cell": -0.03, "Ru49": 0.0, "Ru62": -0.24, "Hf65": 0.0, "Cl69": -0.01}, "work_function_eV": 4.89, "dipole_e_Å": 0.0}}, "vibrations": {"method": "r²SCAN+rVV10, harmonic, with imaginary wavenumbers written as negative", "moving_atoms": "Cl4Hf", "zero_point_energy_less_the_reactants_eV": 0.02, "wavenumbers_per_cm": [274, 269, 269, 254, 207, 193, 183, 161, 140, 125, 112, 89, 54, 37, 25]}, "positions_Å": "Ru49 4.04 5.32 12.94; Ru57 5.42 7.45 13.76; Ru62 2.67 3.18 13.76; Ru63 2.67 7.45 13.76; Ru64 5.42 3.18 13.76; Hf65 4.05 5.32 15.50; Cl66 2.34 7.04 16.14; Cl67 5.75 7.05 16.14; Cl68 5.76 3.58 16.14; Cl69 2.34 3.59 16.14"}, "notes_on_the_binding": ["In optB88-vdW the atoms' moments differ much from r²SCAN+rVV10's in the surface alone and the bound molecule.", "In rev-vdW-DF2 the atoms' moments differ much from r²SCAN+rVV10's in the surface alone and the bound molecule.", "In RPBE the atoms' moments differ much from r²SCAN+rVV10's in the surface alone and the bound molecule."], "reactions": [{"sort": "scission of its Hf–Cl bond", "equation": "HfCl₄ → HfCl₃* + Cl*", "reacting_bonds": {"where_the_path's_search_began": "with the molecule's Hf brought to a Ru atom bonded to eight Ru, and its Cl to a Ru atom bonded to eight Ru", "bonds_to_break": ["Hf65–Cl67"], "pairs_that_the_search_drew_together": ["Hf65–Ru62", "Cl67–Ru60"]}, "outcome": "One saddle was found on the path.", "values": [{"quantity": "barrier, from the bound molecule to the highest saddle", "eV": {"r²SCAN+rVV10": 0.27, "optB88-vdW": 0.25, "rev-vdW-DF2": 0.24, "RPBE": 0.24}, "agreement": "The slab's 3 methods with dispersion span 0.03 eV, or 11% of r²SCAN+rVV10's value."}, {"quantity": "energy of the highest saddle, from the reactants apart", "eV": {"r²SCAN+rVV10": -4.08, "optB88-vdW": -3.61, "rev-vdW-DF2": -3.7, "RPBE": -1.79}, "agreement": "The slab's 3 methods with dispersion agree on the sign, and span 0.47 eV, or 12% of r²SCAN+rVV10's value. RPBE, without dispersion, has the same sign as r²SCAN+rVV10."}, {"quantity": "reaction energy with all the products on the surface, from the reactants apart", "eV": {"r²SCAN+rVV10": -4.16, "optB88-vdW": -3.69, "rev-vdW-DF2": -3.79, "RPBE": -1.87}, "agreement": "The slab's 3 methods with dispersion agree on the sign, and span 0.47 eV, or 11% of r²SCAN+rVV10's value. RPBE, without dispersion, has the same sign as r²SCAN+rVV10."}], "notes": ["In optB88-vdW the atoms' moments differ much from r²SCAN+rVV10's in the surface before the step, the path's start, the saddle and the path's end.", "In rev-vdW-DF2 the atoms' moments differ much from r²SCAN+rVV10's in the surface before the step, the path's start, the saddle and the path's end.", "In RPBE the atoms' moments differ much from r²SCAN+rVV10's in the surface before the step, the path's start, the saddle and the path's end."], "states": [{"state": "the path's start", "is": "a minimum", "energy_eV": -4.35, "lengths_Å": {"Hf65–Cl67": 2.51, "Hf65–Ru62": 3.08, "Cl67–Ru60": 2.43}, "bonded_neighbours_Å": {"Ru60": "Cl67 2.43, 8 Ru at 2.61 to 2.75, Hf65 3.07", "Ru62": "Cl69 2.43, 8 Ru at 2.60 to 2.75, Hf65 3.08", "Hf65": "Cl67 2.51, Cl66 2.51, Cl69 2.51, Cl68 2.51, Ru55 2.56, Ru60 3.07, Ru61 3.08, Ru62 3.08, Ru63 3.09", "Cl67": "Ru60 2.43, Hf65 2.51"}, "bader_charges_e": {"Ru60": 0.05, "Ru62": 0.05, "Hf65": 2.05, "Cl67": -0.6, "sum over the atoms from the gas": -0.34}, "moments_muB": {"cell": -0.1, "Ru60": 0.21, "Ru62": -0.25, "Hf65": 0.0, "Cl67": 0.01}, "work_function_eV": 4.89, "dipole_e_Å": 0.0, "other_bonds_since_the_reactants": "Ru55–Hf65, Ru60–Hf65, Ru61–Hf65, Ru61–Cl66, Ru62–Cl69, Ru63–Hf65 and Ru63–Cl68 formed"}, {"state": "the saddle", "is": "a saddle", "energy_eV": -4.08, "lengths_Å": {"Hf65–Cl67": 3.27, "Hf65–Ru62": 3.05, "Cl67–Ru60": 2.39}, "imaginary_wavenumber_per_cm": 69, "bonded_neighbours_Å": {"Ru60": "Cl67 2.39, 8 Ru at 2.59 to 2.73, Hf65 3.13", "Ru62": "Cl69 2.47, 8 Ru at 2.61 to 2.73, Hf65 3.05", "Hf65": "Cl69 2.47, Cl68 2.48, Cl66 2.48, Ru55 2.52, Ru63 2.94, Ru61 3.02, Ru62 3.05, Ru60 3.13", "Cl67": "Ru60 2.39, Ru58 2.55"}, "bader_charges_e": {"Ru60": 0.05, "Ru62": 0.03, "Hf65": 1.99, "Cl67": -0.55, "sum over the atoms from the gas": -0.37}, "moments_muB": {"cell": 0.59, "Ru60": 0.3, "Ru62": -0.12, "Hf65": 0.0, "Cl67": 0.01}, "work_function_eV": 4.86, "dipole_e_Å": 0.01, "other_bonds_since_the_reactants": "Ru55–Hf65, Ru58–Cl67, Ru61–Hf65, Ru61–Cl66, Ru62–Cl69, Ru63–Hf65 and Ru63–Cl68 formed"}, {"state": "the path's end", "is": "a minimum", "energy_eV": -4.16, "lengths_Å": {"Hf65–Cl67": 3.99, "Hf65–Ru62": 2.92, "Cl67–Ru60": 2.4}, "bonded_neighbours_Å": {"Ru60": "Cl67 2.40, 8 Ru at 2.61 to 2.74, Hf65 3.40", "Ru62": "Cl69 2.48, 8 Ru at 2.59 to 2.74, Hf65 2.92", "Hf65": "Cl69 2.46, Cl66 2.46, Cl68 2.49, Ru55 2.55, Ru63 2.72, Ru62 2.92, Ru61 3.17, Ru49 3.27, Ru60 3.40", "Cl67": "Ru60 2.40, Ru58 2.41"}, "bader_charges_e": {"Ru60": 0.09, "Ru62": -0.02, "Hf65": 1.96, "Cl67": -0.5, "sum over the atoms from the gas": -0.36}, "moments_muB": {"cell": 0.82, "Ru60": 0.34, "Ru62": -0.09, "Hf65": 0.01, "Cl67": 0.0}, "work_function_eV": 4.86, "dipole_e_Å": 0.02, "other_bonds_since_the_reactants": "Ru49–Hf65, Ru55–Hf65, Ru58–Cl67, Ru60–Hf65, Ru61–Hf65, Ru61–Cl66, Ru62–Cl69, Ru63–Hf65 and 1 more formed"}], "vibrations_at_its_top": {"method": "r²SCAN+rVV10, harmonic, with imaginary wavenumbers written as negative", "moving_atoms": "Cl4Hf", "zero_point_energy_less_the_reactants_eV": 0.01, "wavenumbers_per_cm": [288, 277, 271, 254, 189, 174, 167, 134, 113, 103, 85, 61, 43, 38, -65]}, "positions_Å": {"the saddle": "Ru58 -2.66 3.21 13.74; Ru60 -0.02 3.17 13.73; Ru61 -0.03 7.47 13.75; Ru62 2.71 3.21 13.78; Ru63 2.71 7.41 13.77; Hf65 1.38 5.39 15.44; Cl66 -0.45 6.92 16.12; Cl67 -1.18 3.40 15.80; Cl68 3.06 7.06 16.17; Cl69 2.67 3.45 16.24", "the path's end": "Ru58 -2.68 3.18 13.74; Ru60 -0.03 3.18 13.76; Ru61 -0.01 7.45 13.78; Ru62 2.72 3.22 13.77; Ru63 2.73 7.43 13.72; Hf65 1.86 5.48 15.41; Cl66 -0.16 6.69 16.14; Cl67 -1.36 3.16 15.76; Cl68 3.40 7.32 16.09; Cl69 2.89 3.41 16.24"}}], "rates": {"about": "Rates are by transition-state theory, from each named method's energies on r²SCAN+rVV10's structures, with a value for each temperature. The spread is the range of the methods' logarithms. rev-vdW-DF2 and optB88-vdW are close kin, so their agreement shows little. Gases are ideal, with their translation, rigid rotation, symmetry number and spin. Calculated vibrations are r²SCAN+rVV10's harmonic ones, of the whole molecule and of the surface's light atoms that it engages. A small imaginary one counts as real, and any under 50 cm⁻¹ is raised to that. Every site is taken to cover 0.2 nm², to match the calculated one, to ignore its neighbours and to trap each molecule that strikes it while it's empty. Desorption follows from that by detailed balance. “At once” marks a constant over kT/h, about 10¹³ s⁻¹, where this theory fails and no spread is given. A reaction's rate is how fast an unreacted site is converted for good, if that were its only reaction. A product can fall back until its by-product leaves, or until a further step uses it up, which is assumed to take a second. Only the time that a site spends unreacted is counted, so a rate can exceed that step's. The rate includes the wait for a molecule, so it can't exceed the collisions, and methods that all reach that limit may still differ on the barrier. Tunnelling, other conformers and a weakly bound molecule's free gliding are left out, so the spread isn't the whole error. These are single steps on an ideal face, and not rates of growth.", "celsius": [150, 250, 350, 450], "gas_pressure_Pa": 10, "log10_collisions_with_a_site_per_second": [4.2, 4.1, 4.1, 4.0], "the_whole_molecule": {"vibrations": "calculated", "entropy_of_adsorption_J_per_mol_K_at_250_C_and_1_bar": -185, "desorption": {"log10_prefactor_per_second_at_250_C": 17.6, "arrhenius_activation_energy_eV_at_250_C": {"r²SCAN+rVV10": 4.24, "rev-vdW-DF2": 3.83, "optB88-vdW": 3.75}, "log10_rate_constant_per_second": {"r²SCAN+rVV10": [-33.0, -23.3, -16.8, -12.1], "rev-vdW-DF2": [-28.1, -19.3, -13.4, -9.2], "optB88-vdW": [-27.2, -18.6, -12.8, -8.6], "spread": [5.8, 4.7, 4.0, 3.5]}}, "log10_share_of_sites_taken_if_it_did_not_react": {"r²SCAN+rVV10": [0.0, 0.0, 0.0, 0.0], "rev-vdW-DF2": [0.0, 0.0, 0.0, 0.0], "optB88-vdW": [0.0, 0.0, 0.0, 0.0], "spread": [0.0, 0.0, 0.0, 0.0]}}, "reactions": [{"equation": "HfCl₄ → HfCl₃* + Cl*", "note": "By r²SCAN+rVV10 at 150 °C its product mostly falls back, so its rate rests on the assumed further step, and would be higher if that is quicker, as when its parts move apart on the metal or one of them desorbs.", "vibrations": "calculated", "over_its_transition_state_from_the_bound_molecule": {"log10_prefactor_per_second_at_250_C": 12.8, "arrhenius_activation_energy_eV_at_250_C": {"r²SCAN+rVV10": 0.27, "rev-vdW-DF2": 0.23, "optB88-vdW": 0.25}, "log10_rate_constant_per_second": {"r²SCAN+rVV10": [9.6, 10.2, 10.6, 10.9], "rev-vdW-DF2": [10.0, 10.6, 10.9, 11.2], "optB88-vdW": [9.8, 10.4, 10.8, 11.1], "spread": [0.4, 0.4, 0.3, 0.3]}}, "log10_reverse_rate_constant_per_second": {"r²SCAN+rVV10": [11.3, 11.5, 11.6, 11.7], "rev-vdW-DF2": [11.2, 11.4, 11.5, 11.6], "optB88-vdW": [11.3, 11.5, 11.6, 11.7], "spread": [0.1, 0.1, 0.1, 0.1]}, "log10_rate_of_first_reaching_its_product_per_site_per_second": {"r²SCAN+rVV10": [4.2, 4.1, 4.1, 4.0], "rev-vdW-DF2": [4.2, 4.1, 4.1, 4.0], "optB88-vdW": [4.2, 4.1, 4.1, 4.0], "spread": [0.0, 0.0, 0.0, 0.0]}, "log10_rate_per_site_per_second": {"r²SCAN+rVV10": [-1.7, -1.2, -1.0, -0.7], "rev-vdW-DF2": [-1.2, -0.8, -0.6, -0.4], "optB88-vdW": [-1.5, -1.1, -0.8, -0.6], "spread": [0.5, 0.4, 0.4, 0.3]}}]}, "notes_on_the_results": {"doubts": ["In r²SCAN+rVV10 this slab is slightly lower with weak magnetic moments, which are probably an artefact of the functional."]}, "run_times": ["placing of the adsorbate's starts, by geometry alone: 3 s on 4 vCPUs (AMD EPYC).", "relaxations with a learned potential, and not DFT, 2 runs (69 atoms): 2 to 36 s each on one shared H100.", "anneals by molecular dynamics, and relaxations with a learned potential, and not DFT, 2 runs (69 atoms): 28 to 37 s each on one shared H100.", "search for poses with the learned potential PET-MAD-S 1.6.0 and D3 (69 atoms): 632 s on 16 vCPUs (Intel Xeon).", "r²SCAN+rVV10 relaxation, with the learned potential PET-MAD choosing the steps, 9 runs (64 to 69 atoms): 97 to 2,942 s each on 16 vCPUs (AMD EPYC, Intel Xeon).", "r²SCAN+rVV10 single point, with a search for lower electronic states, 7 runs (64 to 69 atoms): 586 to 5,813 s each on 16 vCPUs (AMD EPYC, Intel Xeon).", "r²SCAN+rVV10 relaxation of a molecule in the DFT code, with the learned potential PET-MAD choosing the steps (5 atoms): 25 s on 8 vCPUs (AMD EPYC).", "r²SCAN+rVV10 single point of a molecule in the DFT code, with a search for lower electronic states (5 atoms): 30 s on 8 vCPUs (AMD EPYC).", "search for the step's paths with the learned potential PET-MAD and D3(BJ) (69 atoms): 1,869 s on 16 vCPUs (AMD EPYC).", "r²SCAN+rVV10 search for saddles and their ends in the DFT code, with the learned potential PET-MAD choosing the steps (69 atoms): 5,829 s on 32 vCPUs (AMD EPYC).", "rev-vdW-DF2 single point of a molecule in the DFT code, with a search for lower electronic states (5 atoms): 24 s on 8 vCPUs (AMD EPYC).", "optB88-vdW single point of a molecule in the DFT code, with a search for lower electronic states (5 atoms): 24 s on 8 vCPUs (AMD EPYC).", "RPBE single point of a molecule in the DFT code, with a search for lower electronic states (5 atoms): 12 s on 8 vCPUs (AMD EPYC).", "rev-vdW-DF2 single point, with a search for lower electronic states, 2 runs (64 to 69 atoms): 282 to 377 s each on 16 vCPUs (AMD EPYC).", "optB88-vdW single point, with a search for lower electronic states, 2 runs (64 to 69 atoms): 281 to 350 s each on 16 vCPUs (AMD EPYC, Intel Xeon).", "RPBE single point, with a search for lower electronic states, 2 runs (64 to 69 atoms): 396 to 872 s each on 16 vCPUs (AMD EPYC, Intel Xeon).", "rev-vdW-DF2 single points on 3 structures in the DFT code, with a search for lower electronic states (69 atoms): 2,204 s on 16 vCPUs (Intel Xeon).", "optB88-vdW single points on 3 structures in the DFT code, with a search for lower electronic states (69 atoms): 1,014 s on 16 vCPUs (AMD EPYC).", "RPBE single points on 3 structures in the DFT code, with a search for lower electronic states (69 atoms): 1,169 s on 16 vCPUs (AMD EPYC).", "r²SCAN+rVV10 force constants by finite differences in the DFT code, 3 runs (69 atoms): 2,920 to 3,819 s each on 16 vCPUs (AMD EPYC).", "r²SCAN+rVV10 force constants by finite differences in the DFT code (5 atoms): 136 s on 8 vCPUs (Intel Xeon)."]}